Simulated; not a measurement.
{"formula": "MoCrFe4", "space_group": "F-43m", "property": "electric field gradients and quadrupole couplings", "method": {"name": "r²SCAN", "program": "dft", "known_error": "In our tests on 74 crystals, none a known magnet or with a U, 83 quadrupole couplings lay typically 10% from the measured ones, but small ones can be far off, and in four salts with nearly degenerate d orbitals Fe's Mössbauer splittings were mostly 1.6 to 3 times too large."}, "notes": ["The gradients are for atoms at rest. Vzz is the tensor's principal value of largest size.", "The gradients are those of the magnetic state, whose order, uneven filling of the orbitals or slight distortion can give a site a gradient or an asymmetry that the structure's symmetry forbids. Where it makes a site's atoms differ, the largest is given.", "The remaining notes are on the crystal's structure and ground state.", "r²SCAN puts the magnetic metals Cr, Fe and Co too low in energy beside many of their compounds, so one that has been made can seem unstable, most of all where that element is among its competing phases.", "r²SCAN can give a metal moments that are too large, or that the real one lacks, and can choose the wrong order."], "structure": {"cell": {"a": 6.748}, "sites": [["Mo", "4a", 0, 0, 0], ["Cr", "4c", 0.25, 0.25, 0.25], ["Fe", "16e", 0.6245, 0.6245, 0.6245]], "relaxed_in": "r²SCAN", "starting_structure": "a calculated one from the Alexandria database"}, "values": {"sites": {"Mo": {"Vzz_1e21_V_per_m2": 0.0}, "Cr": {"Vzz_1e21_V_per_m2": 0.0}, "Fe": {"Vzz_1e21_V_per_m2": -5.92, "asymmetry": 0.0, "Vzz_axis": "along ⟨111⟩"}}}, "ground_state": {"method": "r²SCAN", "program": "dft", "energy_above_hull_meV_per_atom": 203, "magnetic_order": "ferrimagnetic"}, "notes_on_the_results": {"notes": ["Among the atoms of Fe, Vzz lies along 4 different directions.", "By Löwdin's projections, Fe's d orbitals hold 6.76 electrons, and dxy + dx²−y² − (dxz + dyz)/2 − dz² is −0.16, with z along the axis of Vzz. These counts move charge from anions to cations, so they compare only between sites with like neighbours, and to about 0.03 electron. A positive imbalance makes Vzz more positive, but uneven p orbitals, which aren't counted, often outweigh it."]}, "run_times": {"this_property": ["r²SCAN single point with electric field gradients, 2 runs (6 atoms, spin-polarised): 1.9 min (13×13×13 k-mesh) and 3.3 min (17×17×17 k-mesh) on 4 vCPUs (Intel Xeon).", "r²SCAN single point (6 atoms, 11×11×11 k-mesh, spin-polarised): 54 s on 4 vCPUs (Intel Xeon).", "Together these used 24 vCPU-minutes."]}}